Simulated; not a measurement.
{"formula": "Ba2ScPd3Sb4", "space_group": "P-4m2", "property": "orbital make-up of the electronic states", "method": {"name": "r²SCAN+rVV10, with Löwdin's projections of the states", "program": "our DFT code", "known_error": "In our tests on 61 crystals, our DFT code and VASP agreed within 0.05 eV on a centre and 1 point on a share nine times in ten, but another choice of orbitals often changes a share by 10 to 60% of itself, and typically moves a centre by 0.1 eV, or by 0.3 for an early metal's d and 0.7 for a metal's p."}, "notes": ["Our DFT code projects the states on free atoms' orbitals, made orthogonal by Löwdin's method, and our own script averages over energy, so counts and shares are approximate.", "A shell's centre is the mean energy of the middle 80% of its filled states, over all its element's atoms, and its marks are the means around their 10% and 90% points. Its count includes its share of the bonds, so a formally empty shell has one too.", "Energies are from the Fermi level, and states are counted down to −12 eV, or −17 for Ba 5p, Sc 3d, Sb 5s and Sb 5p. A shell may have gaps between its marks, so its centre is a mean and needn't be a level. Weight in a distant band can pull a mark far out, and the centre too.", "Densities of states are of both spins, and are converged to about 5%, except beside narrow peaks and in dips. Those at the Fermi level are averaged over about 0.1 eV, so beside a steep edge they take in its tail.", "The rest of the states lies in shells that aren't named, such as most elements' outer s, or in no orbital, as between the atoms. Most metals' empty p shells aren't projected on, so their neighbours' counts and shares take in part of that weight.", "The empty d shell of Ba is projected on for the shares, and not for the counts.", "The d shells of Ba and Sc are wide enough to take in part of the neighbours' states, so their weight in the filled states and at the Fermi level can be too high.", "These states are calculated without spin–orbit coupling, which would split Ba 5p and Sb 5p."], "structure": {"cell": {"a": 4.709, "c": 11.412}, "sites": [["Ba", "2g", 0, 0.5, 0.2597], ["Sc", "1a", 0, 0, 0], ["Pd", "1b", 0.5, 0.5, 0], ["Pd", "2g", 0, 0.5, 0.6172], ["Sb", "1c", 0.5, 0.5, 0.5], ["Sb", "1d", 0, 0, 0.5], ["Sb", "2g", 0, 0.5, 0.8604]], "relaxed_in": "r²SCAN+rVV10", "starting_structure": "a calculated one from the Alexandria database"}, "values": {"filled_shells": {"Ba 5p": {"electrons_per_atom": 6.0, "centre_eV": -13.55, "lower_mark_eV": -13.7, "upper_mark_eV": -12.8}, "Sc 3d": {"electrons_per_atom": 1.8, "centre_eV": -1.69, "lower_mark_eV": -5.7, "upper_mark_eV": -0.3}, "Pd 4d": {"electrons_per_atom": 9.4, "centre_eV": -3.0, "lower_mark_eV": -4.5, "upper_mark_eV": -1.4}, "Sb 5s": {"electrons_per_atom": 1.7, "centre_eV": -9.43, "lower_mark_eV": -11.0, "upper_mark_eV": -4.8}, "Sb 5p": {"electrons_per_atom": 3.9, "centre_eV": -2.83, "lower_mark_eV": -5.5, "upper_mark_eV": -0.7}}, "states_at_the_fermi_level_per_eV_per_atom": 0.34, "mean_states_per_eV_per_atom_in_ranges_from_the_fermi_level": {"−1.5 to 0 eV": 0.62, "−0.3 to 0 eV": 0.46, "0 to 0.3 eV": 0.26, "0 to 1.5 eV": 0.39}, "shares_at_the_fermi_level_percent": {"Sb 5p": 40, "Pd 4d": 26, "Sc 3d": 15, "Ba 5d": 11, "Sb 5s": 3, "the rest": 5}, "states_at_the_fermi_level_per_eV_per_atom_of_its_element": {"Ba 5d": 0.19, "Sc 3d": 0.51, "Pd 4d": 0.3, "Sb 5s": 0.027, "Sb 5p": 0.34}}, "ground_state": {"method": "r²SCAN+rVV10", "program": "our DFT code", "energy_above_hull_meV_per_atom": 55, "magnetic_order": "none"}, "notes_on_the_results": {"notes": ["Within 1.5 eV of the Fermi level the density of states, per eV and atom and averaged over about 0.1 eV, is highest (0.92) at −1.15 eV. Within 1.5 eV of the Fermi level it is lowest (0.18) at +0.30 eV."]}, "run_times": {"this_property": ["Our DFT code, r²SCAN+rVV10 single point with density of states, 2 runs (10 atoms, 192 k-points, 1,176-point k-mesh for the density of states): 44 to 50 s each on 16 vCPUs (AMD EPYC).", "Of these, the runs added for the analysis of the shells (methods run: r²SCAN+rVV10) used 12 vCPU-minutes.", "Of these, the runs added for the analysis of the Fermi level (methods run: r²SCAN+rVV10) used 13 vCPU-minutes.", "A calculation may also rest on runs that weren't added for it."]}}